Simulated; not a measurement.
{"formula": "K6HgS4", "space_group": "P6_3mc", "property": "band gap under pressure", "method": {"name": "r²SCAN+rVV10, from cells of slightly less and more volume with the shape and atoms relaxed, at 0 K", "program": "dft", "known_error": "In our tests of r²SCAN on nine mostly stiff crystals without moments, the gap's dE/d ln V was on average 1.0 eV from the measured one and its dE/dP 7 meV per GPa, though a soft crystal's error per GPa can be many times that."}, "notes": ["The slopes leave out spin–orbit coupling, which can change them.", "The remaining notes are on the crystal's structure and ground state.", "The gap in r²SCAN+rVV10 is typically 20 to 30% too narrow, by our tests."], "caution": "Some of these results are doubtful; see the notes after them.", "structure": {"cell": {"a": 9.967, "c": 7.567}, "sites": [["K", "6c", 0.1489, 0.8511, 0], ["K", "6c", 0.4731, 0.5269, 0.3257], ["Hg", "2b", "1/3", "2/3", 0.7007], ["S", "2b", "1/3", "2/3", 0.0481], ["S", "6c", 0.1897, 0.8103, 0.5983]], "relaxed_in": "r²SCAN+rVV10", "starting_structure": "a measured one from the Crystallography Open Database"}, "values": {"gap_slope_with_pressure_meV_per_GPa": 36.3, "gap_slope_with_log_volume_eV": -0.88, "least_direct_gap_slope_with_log_volume_eV": -0.88, "hydrostatic_bulk_modulus_GPa": 24.2}, "ground_state": {"method": "r²SCAN+rVV10", "program": "dft", "energy_above_hull_meV_per_atom": 0, "band_gap_eV": 2.01, "band_gap_with_spin_orbit_eV": 1.99, "magnetic_order": "none"}, "notes_on_the_results": {"notes": ["With 2% less and more volume (steps of 0.02 in ln V), and the shape and atoms relaxed, the pressure changes by +0.50 and −0.47 GPa, which is a bulk modulus of 24.2 GPa. Each 1% of volume changes a by 0.21% and c by 0.57%.", "The r²SCAN+rVV10 gap changes by +17 meV when squeezed and by −18 meV when stretched, so dE/d ln V is −0.88 eV and dE/dP is 36.3 meV per GPa.", "The gap stays direct, so the least direct gap has nearly the same slope.", "A slope of under 1 eV in the volume is within the method's error, so even its sign is unsure."]}, "run_times": {"this_property": ["r²SCAN+rVV10 relaxation in a fixed cell, 7 runs (22 atoms, 80 k-points): from 20 s (2 steps) to 32 s (4 steps) on 16 vCPUs (AMD EPYC), summing to 2.9 min.", "r²SCAN+rVV10 single point with band energies, 3 runs (22 atoms, 3×3×3 k-mesh, bands at 18 k-points): 17 to 21 s each on 16 vCPUs (AMD EPYC), summing to 56 s.", "Together these used 62 vCPU-minutes."]}}